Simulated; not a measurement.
{"title": "A matched pair for the selective deposition of Al₂O₃: AlMe₂(OiPr), with no inhibitor, on W(110) and on SiO₂", "precursor": "AlMe₂(OiPr) [isopropoxodimethylaluminium]", "series": ["Selective deposition: AlMe₂(OiPr) [isopropoxodimethylaluminium], with no inhibitor, on two surfaces. The first is each member in turn, and the second is amorphous SiO₂ with 4.1 OH per nm²", "Selective deposition: each precursor, with no inhibitor, on two surfaces. The first is bare W(110), and the second is amorphous SiO₂ with 4.1 OH per nm²"], "method": "Plane-wave PAW DFT, on periodic slabs. Learned potentials quenched any glass and proposed the poses and paths, and r²SCAN+rVV10 refined the lowest, so it gives the structures, bond lengths and charges. The other functionals' energies are single points on those structures, with hybrids only where the slab has a gap. A lower pose or path may exist, and only a few sorts of first reaction were searched.", "known_errors": "Such calculations failed our test of whether they predict a measured selectivity. A kinetic rule, which we fixed beforehand, turned their energies into a call of growth on one surface, on the other, or with no selectivity. It was right for 22 of 50 published cases (44%), where always saying “no selectivity” is right for 25. Of the 25 selective cases it got 6 and had 3 backwards, and it called 9 of the other 25 selective. Where all the functionals agreed it was right for 19 of 38. On 24 further cases it got 11, as does that same guess. This tests the slabs, the energies and that rule together, and says nothing of any one energy's accuracy. The simpler comparisons of rates that are given here weren't tested themselves, and neither they nor the methods' agreement should be read as a forecast of whether or where a film grows. Each surface is one small, ideal patch, which is taken to stay as it is. A rate is that of the most reactive site that was found, however scarce, so a face with few such sites can seem as reactive as one with many. Steps, grain boundaries, dirt, later reactions, the precursor's decomposition in the gas and the growth of nuclei are left out, so a ratio of first steps' rates isn't a film's selectivity. This method's transition states missed our check against measurements: r²SCAN+rVV10 put 18 of 19, mostly of small molecules on silicon and metals, lower against the gas than experiments do, and was off by 0.38 eV on average (76% of their mean size, or 3.7 decades in a rate at 250 °C), and rev-vdW-DF2 by 0.30 eV (59%). A second check judged r²SCAN+rVV10's mean errors by pass marks that we fixed beforehand. Its measurements are mostly of small molecules, and its desorptions mostly of weakly bound ones, near 200 K. The 55 free-energy barriers to desorption from metals were 22% off, mostly too high, which passes, but is no better than guessing one value for all (rev-vdW-DF2 was 30% off, mostly too low, and misses). Without Au and Ag r²SCAN+rVV10's error is 32%, which would miss. The 31 on bare oxides and graphite were 18% off, which passes (rev-vdW-DF2 was 29% off, and misses). The 20 prefactors of desorption were 1.5 decades off, mostly too high, which only just passes, but is no better than guessing one value for all. The 16 free-energy barriers to a first reaction on metals were 26% off, mostly too low, which misses (rev-vdW-DF2 was 26% off, mostly too low, and misses). The 14 free-energy barriers to a layer's decomposition on metals were 51% off, mostly too high, which misses, and is no better than guessing one value for all (rev-vdW-DF2 was 50% off, and misses). The worst was four times too high, in a perfect layer that left its fragments no free site, and 3 more layers gave no value. The 10 chances that a precursor reacts at a collision were 4.2 decades off, too high in 8, which misses, and is no better than guessing one value for all (rev-vdW-DF2 was 4.0 decades off, too high in 8, and misses). About half of those references are our estimates from the dose that saturates a face, whereas the calculation is for its best site. The 12 chances that H₂ or CH₄ reacts at a collision with a metal were 1.6 decades off, too high in 12, which passes (rev-vdW-DF2 was 1.0 decades off, too high in 10, and passes). The 43 full layers' densities were 27% off, which misses. On metals the outcome was right for 42 of 43 molecules that react on heating, and 18 of 27 that leave whole, which misses. Another 5 of its slowest cases hadn't ended. No rate was checked for a precursor of Mo, Ru or Hf, on a native oxide, or for any precursor on a layer. The SiO₂ slab isn't in its lowest form. The values here count from the slab as it was prepared, unless they say otherwise.", "definitions": "Energies are electronic ones, in eV, with no zero-point term. A binding energy, a top and a reaction energy count from the surface and the molecule apart, and are negative where they lie lower. A reaction's top is its highest saddle, or what stands in for one, and its products may lie higher still. Its barrier is that top above the whole molecule's bound state, as it's given. No barrier was searched between that state and the gas or a path's start, so the desorption barrier is taken as the binding's size. A reaction's values are those of the site where its path was followed, and its product may lie lower at another. A table of the fastest reaction's rates takes each method's own fastest at each temperature. A star marks what is bound to the surface, and ·H a molecule or ligand that has taken up a hydrogen.", "rates": {"about": "Rates are by transition-state theory, from each named method's energies on r²SCAN+rVV10's structures, with a value for each temperature. The spread is the range of the methods' logarithms. rev-vdW-DF2 and optB88-vdW are close kin, so their agreement shows little. Gases are ideal, with their translation, rigid rotation, symmetry number and spin. Calculated vibrations are r²SCAN+rVV10's harmonic ones, of the whole molecule and of the surface's light atoms that it engages. A small imaginary one counts as real, and any under 50 cm⁻¹ is raised to that. Estimated vibrations come from a rule of ours, which turns a gas's rigid motions into soft vibrations and is fitted to calculated ones, so their prefactors are only typical ones. On 919 calculated states, most of them outside that fit, it misses the free energy's thermal part by 12% on average (about 13-fold in a rate at 280 °C), and by far more with bulky ligands, so it's shifted to match a like calculated state where there is one. Every site is taken to cover 0.2 nm², to match the calculated one, to ignore its neighbours and to trap each molecule that strikes it while it's empty. Desorption follows from that by detailed balance. “At once” marks a constant over kT/h, about 10¹³ s⁻¹, where this theory fails and no spread is given. A reaction's rate is how fast an unreacted site is converted for good, if that were its only reaction. A product can fall back until its by-product leaves, or until a further step uses it up, which is assumed to take a second. Only the time that a site spends unreacted is counted, so a rate can exceed that step's. A reaction with no barrier, whose product lies below the bound molecule, is taken straight from the gas, with no wait as that molecule, so its rate is an upper limit. The rate includes the wait for a molecule, so it can't exceed the collisions, and methods that all reach that limit may still differ on the barrier. Tunnelling, other conformers and a weakly bound molecule's free gliding are left out, so the spread isn't the whole error. These are single steps on an ideal face, and not rates of growth.", "celsius": [150, 250, 350], "pressures_Pa": {"precursor": 10}}, "surfaces": {"W(110)": {"is": "bare W(110)", "work_function_eV": {"r²SCAN+rVV10": 4.99}}, "SiO₂": {"is": "amorphous SiO₂ with 4.1 OH per nm²", "note": "This is one patch of 1.5 nm² of one glass, whose sites differ from each other and from other patches'. It has strained small rings, and hollows about 5 Å deep.", "its_form_here": "These are the values of another form of the surface, 0.02 eV below the prepared one in r²SCAN+rVV10, to which it relaxed once a molecule was taken off.", "slab's_band_edges_from_the_vacuum_eV": {"r²SCAN+rVV10": {"highest_filled": -7.92, "lowest_empty": -1.73}, "HSE06-D3(BJ)": {"highest_filled": -8.86, "lowest_empty": -1.55}}}}, "precursor_on_the_clean_surfaces": {"W(110)": {"cell": "1.13 nm², 64 atoms before the gas, 3×3 k-points and 540 eV", "whole_molecule": {"held_by": "1 bond between its O and the face's W, 3 bonds between its Al and the face's W and 1 bond between its C and the face's W", "shortest_distances_Å": {"its O to the face's W": 2.08, "its Al to the face's W": 2.77, "its C to the face's W": 2.5}, "its_most_stretched_bond": "Al–O, by 8%", "bader_charge_of_the_bound_molecule_e": 0.01, "binding_energy_eV": {"r²SCAN+rVV10": -3.0, "rev-vdW-DF2": -2.58, "optB88-vdW": -2.58, "spread": "0.42 eV (14%)"}, "vibrations": "calculated", "desorption": {"log10_prefactor_per_second_at_250_C": 20.0, "log10_rate_constant_per_second": {"r²SCAN+rVV10": [-15.2, -8.4, -3.9], "rev-vdW-DF2": [-10.2, -4.4, -0.5], "optB88-vdW": [-10.2, -4.4, -0.5], "spread": [5.0, 4.0, 3.4]}}}, "fastest_reaction_by_r²SCAN+rVV10_at_250_C": {"equation": "AlMe₂(OiPr) → AlC₄H₁₀O* + CH₃*", "doubts": ["Some of these results are doubtful; see the notes after them."], "sort": "a reaction in which its Al–C bond parts", "lengths_at_its_top_Å": {"Al–C, parting": 2.17}, "bader_charge_of_the_gas's_atoms_at_its_end_e": -0.39, "barrier_eV": {"r²SCAN+rVV10": 0.02, "rev-vdW-DF2": 0.03, "optB88-vdW": 0.04, "spread": "0.02 eV"}, "reaction_energy_eV": {"r²SCAN+rVV10": -3.46, "rev-vdW-DF2": -2.96, "optB88-vdW": -2.83, "spread": "0.63 eV (18%)"}, "vibrations": "calculated and estimated", "notes_on_the_results": {"doubts": ["Its top has no imaginary vibration among the atoms that were moved, so it's very flat, or needs more of the face to move.", "Its reaction energy is that of a lower form of the product, to which no way was calculated."]}}, "other_reactions": [{"equation": "AlMe₂(OiPr) → AlMe(OiPr)* + Me*", "doubts": ["Some of these results are doubtful; see the notes after them."], "r²SCAN+rVV10": {"reaction_energy_eV": -3.46}, "notes_on_the_results": {"doubts": ["Its top has no imaginary vibration among the atoms that were moved, so it's very flat, or needs more of the face to move.", "Its reaction energy is that of a lower form of the product, to which no way was calculated."]}}]}, "SiO₂": {"cell": "1.45 nm², 101 atoms before the gas, 1×1 k-points and 540 eV", "whole_molecule": {"held_by": "1 bond between its Al and the face's O and 1 hydrogen bond between its O and the face's H", "shortest_distances_Å": {"its Al to the face's O": 1.99, "its O to the face's H": 1.37}, "its_most_stretched_bond": "Al–O, by 5%", "bader_charge_of_the_bound_molecule_e": 0.12, "binding_energy_eV": {"r²SCAN+rVV10": -1.82, "rev-vdW-DF2": -1.62, "optB88-vdW": -1.93, "HSE06-D3(BJ)": -1.81, "ωB97M-V": -1.75, "spread": "0.31 eV (17%)"}, "vibrations": "calculated", "desorption": {"log10_prefactor_per_second_at_250_C": 20.6, "log10_rate_constant_per_second": {"r²SCAN+rVV10": [-0.5, 3.6, 6.3], "rev-vdW-DF2": [2.0, 5.5, 7.9], "optB88-vdW": [-1.8, 2.5, 5.4], "HSE06-D3(BJ)": [-0.4, 3.6, 6.3], "ωB97M-V": [0.4, 4.2, 6.9], "spread": [3.8, 3.0, 2.5]}}}, "fastest_reaction_by_r²SCAN+rVV10_at_250_C": {"equation": "O–H* + AlMe₂(OiPr) → O–AlMe₂* + iPrOH", "doubts": ["Some of these results are doubtful; see the notes after them."], "sort": "exchange of its OiPr with the face's O–H", "reaction_energy_with_the_by_product_in_the_gas_eV": {"r²SCAN+rVV10": -1.16, "rev-vdW-DF2": -0.99, "optB88-vdW": -1.08, "HSE06-D3(BJ)": -1.17, "ωB97M-V": -1.14, "spread": "0.18 eV (16%)"}, "desorption_barrier_of_the_by_product_eV": {"r²SCAN+rVV10": 0.92, "rev-vdW-DF2": 0.85, "optB88-vdW": 0.93, "HSE06-D3(BJ)": 0.87, "ωB97M-V": 0.87, "spread": "0.08 eV (9%)"}, "vibrations": "calculated", "notes_on_the_results": {"doubts": ["No barrier was found on the path to its product, so its rate is an upper limit."]}}, "other_reactions": [{"equation": "O–H* + AlMe₂(OiPr) → O–AlMe(OiPr)* + CH₄", "r²SCAN+rVV10": {"reaction_energy_with_the_by_product_in_the_gas_eV": -3.22}}, {"equation": "AlMe₂(OiPr) → AlC₄H₁₀O* + CH₃*", "r²SCAN+rVV10": {"reaction_energy_eV": -2.13}}]}}, "comparison": {"about": "These are calculated steps on ideal slabs, and no forecast of whether or where a film grows, even where the methods agree. A rule that we built on such steps called 22 of 50 published cases of selective deposition rightly (44%), where always saying “no selectivity” gets 25. What follows comes from the same states as the rates above. The precursor's uptake is how often an empty site gains it for at least a second. Where the bound molecule stays that long, every collision is assumed to count, less any that a calculated saddle before that state turns back. Otherwise it's the collisions times the chance of its likeliest reaction that leaves its central atom there. It has a range where a product can fall back or carry that atom off, or where the whole molecule, if it ignored its neighbours, would fill most sites but leaves within a second, as the further step that uses that state up takes a second or no time. Where r²SCAN+rVV10 has a by-product leave within that second, its calculated exit is the further step, and gives no range.", "log10_of_the_precursor's_uptake_on_W(110)_over_that_on_SiO₂": {"r²SCAN+rVV10": [0.0, 0.0, 0.0], "rev-vdW-DF2": [0.0, 0.0, 0.0], "optB88-vdW": [0.0, 0.0, 0.0], "spread": [0.0, 0.0, 0.0]}, "at_250_C": "By r²SCAN+rVV10, on W(110) the precursor binds by 3.0 eV and stays, and is assumed to be taken up at every collision, which is an upper limit, as any barrier on its way in is left out. On SiO₂ the precursor is taken up by reacting (O–H* + AlMe₂(OiPr) → O–AlMe₂* + iPrOH), at about 10^4 s⁻¹. On SiO₂ DFT didn't search for a barrier on the way to that path's start, so the rate may be too high. Its calculated uptake is within tenfold on the two by all 3 methods. It's over 1 s⁻¹ on both by all 3 methods."}, "run_times": {"about": "Measured hours of all the calculations that this pair draws on, most of which other records share. A card is a GPU.", "programs": ["dft", "dft", "PET-MAD-S 1.6.0", "simple-dftd3 1.7"], "r²SCAN+rVV10": {"core_hours": 659.89}, "rev-vdW-DF2": {"core_hours": 77.68}, "optB88-vdW": {"core_hours": 61.98}, "HSE06-D3(BJ)": {"core_hours": 10.38, "card_hours": 0.03}, "ωB97M-V": {"core_hours": 27.28, "card_hours": 0.06}, "searches, and other runs": {"core_hours": 170.94, "card_hours": 0.07}}}